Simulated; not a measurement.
{"formula": "LiAcMgPt2", "space_group": "I-4m2", "property": "orbital make-up of the electronic states", "method": {"name": "r²SCAN, with Löwdin's projections of the states", "program": "our DFT code", "known_error": "In our tests on 61 crystals, our DFT code and VASP agreed within 0.05 eV on a centre and 1 point on a share nine times in ten, but another choice of orbitals often changes a share by 10 to 60% of itself, and typically moves a centre by 0.1 eV, or by 0.3 for an early metal's d and 0.7 for a metal's p."}, "notes": ["Our DFT code projects the states on free atoms' orbitals, made orthogonal by Löwdin's method, and our own script averages over energy, so counts and shares are approximate.", "A shell's centre is the mean energy of the middle 80% of its filled states, over all its element's atoms, and its marks are the means around their 10% and 90% points. Its count includes its share of the bonds, so a formally empty shell has one too.", "Energies are from the Fermi level, and states are counted down to −12 eV, or −17 for Ac 6d. A shell may have gaps between its marks, so its centre is a mean and needn't be a level. Weight in a distant band can pull a mark far out, and the centre too.", "Densities of states are of both spins, and are converged to about 5%, except beside narrow peaks and in dips. Those at the Fermi level are averaged over about 0.1 eV, so beside a steep edge they take in its tail.", "The d shell of Ac is wide enough to take in part of the neighbours' states, so its weight in the filled states and at the Fermi level can be too high.", "The f shell of Ac is empty in the free atom, so its count is mixed in from other states, and its weight in the filled states and at the Fermi level depends much on the projection.", "These states are calculated without spin–orbit coupling, which would split Pt 5d."], "caution": "Some of these results are doubtful; see the notes after them.", "structure": {"cell": {"a": 4.112, "c": 12.492}, "sites": [["Li", "2a", 0, 0, 0], ["Ac", "2c", 0, 0.5, 0.25], ["Mg", "2b", 0, 0, 0.5], ["Pt", "4f", 0, 0.5, 0.6393]], "relaxed_in": "r²SCAN", "starting_structure": "a calculated one from the Alexandria database"}, "values": {"filled_shells": {"Ac 6d": {"electrons_per_atom": 2.2, "centre_eV": -3.1, "lower_mark_eV": -5.1, "upper_mark_eV": -0.4}, "Ac 5f": {"electrons_per_atom": 0.5, "centre_eV": -2.84, "lower_mark_eV": -4.4, "upper_mark_eV": -0.5}, "Pt 5d": {"electrons_per_atom": 9.2, "centre_eV": -3.13, "lower_mark_eV": -4.2, "upper_mark_eV": -2.2}}, "states_at_the_fermi_level_per_eV_per_atom": 0.42, "mean_states_per_eV_per_atom_in_ranges_from_the_fermi_level": {"−1.5 to 0 eV": 0.27, "−0.3 to 0 eV": 0.34, "0 to 0.3 eV": 0.44, "0 to 1.5 eV": 0.48}, "shares_at_the_fermi_level_percent": {"Ac 6d": 34, "Pt 5d": 15, "Ac 5f": 6, "the rest": 45}, "states_at_the_fermi_level_per_eV_per_atom_of_its_element": {"Ac 6d": 0.7, "Ac 5f": 0.13, "Pt 5d": 0.15}}, "ground_state": {"method": "r²SCAN", "program": "our DFT code", "energy_above_hull_meV_per_atom": 0, "magnetic_order": "none"}, "notes_on_the_results": {"notes": ["Within 1.5 eV of the Fermi level the density of states, per eV and atom and averaged over about 0.1 eV, is highest (0.60) at +1.35 eV. Within 1.5 eV of the Fermi level it is lowest (0.14) at −1.30 eV.", "The rest of the states lies in shells that aren't named, such as most elements' outer s, or in no orbital, as between the atoms. At the Fermi level it is so large that the named shells are a poor description. Most metals' empty p shells aren't projected on, so their neighbours' counts and shares take in part of that weight."]}, "run_times": {"this_property": ["Our DFT code, r²SCAN single point with density of states (5 atoms, 9×9×9 k-mesh, 17×17×17 k-mesh for the density of states): 27 s on 16 vCPUs (Intel Xeon)."]}}